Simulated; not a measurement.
{"formula": "SrTmInBr6", "space_group": "P-31c", "property": "effective masses", "method": {"name": "r²SCAN+rVV10 without spin–orbit coupling or phonons, as the bare bands' conductivity masses, averaged over each edge's carriers at 300 K", "program": "Our DFT code and BoltzTraP2 26.3.1", "known_error": "We have no test with 4f electrons in the core, and in our tests against HSE06 with spin–orbit coupling, r²SCAN's mean masses were 8% off for the electrons of 12 semiconductors and 13% off for the holes of nine, which were mostly too light."}, "notes": ["A carrier's mass is the harmonic mean over directions.", "The distance to the next band is the least at one k-point, among the states within 0.1 eV of the edge.", "Spin–orbit coupling on its heavy atoms can change the masses markedly.", "Real 4f levels, which are left out, can lie within the gap, and then take the place of a band edge.", "The remaining notes are on the crystal's structure and ground state.", "Tm is calculated as trivalent, with its 4f electrons held in the core, so their moment and levels are left out. Its PAW file is pslibrary's, regenerated with an added f projector that was set by agreement with VASP.", "Tm's empty 4f level may really lie below the conduction band, and narrow the gap.", "The gap in r²SCAN+rVV10 is usually too narrow, unless a real 4f level lies inside it."], "values": {"electron_mass_mₑ": 1.2, "electron_masses_by_direction_mₑ": {"in the ab plane": 1.5, "along c": 0.9}, "electron_density_of_states_mass_mₑ": 2.5, "effective_density_of_conduction_states_at_300_K_per_cm3": 9.9e+19, "conduction_bottom_at": "M", "distance_to_the_next_conduction_band_eV": 0.07, "hole_mass_mₑ": 0.76, "hole_masses_by_direction_mₑ": {"in the ab plane": 0.76, "along c": 0.74}, "hole_density_of_states_mass_mₑ": 0.72, "effective_density_of_valence_states_at_300_K_per_cm3": 1.5e+19, "valence_top_at": "Γ", "distance_to_the_next_valence_band_eV": 0.45}, "structure": {"cell": {"a": 7.552, "c": 13.246}, "sites": [["Sr", "2c", "1/3", "2/3", 0.25], ["Tm", "2d", "2/3", "1/3", 0.25], ["In", "2b", 0, 0, 0], ["Br", "12i", 0.0281, 0.3799, 0.6287]], "relaxed_in": "r²SCAN+rVV10", "starting_structure": "a calculated one from the Alexandria database"}, "ground_state": {"method": "r²SCAN+rVV10", "program": "our DFT code", "energy_above_hull_meV_per_atom": 40, "magnetic_order_without_4f_moments": "none"}, "run_times": {"this_property": ["Our DFT code, r²SCAN+rVV10 single point with band energies, 5 runs (18 atoms, 18 k-points): from 11 s (bands at 18 k-points) to 63 s (bands at 320 k-points) on 16 vCPUs (Intel Xeon), summing to 3.0 min.", "Our DFT code, r²SCAN+rVV10 single point with band energies (18 atoms, 18 k-points, bands at 3 k-points): 29 s on 4 vCPUs (Intel Xeon).", "BoltzTraP2, band interpolation and Boltzmann transport (18 atoms, 8 bands, 358 irreducible k-points): 8 s on 4 vCPUs (Intel Xeon).", "Together these used 51 vCPU-minutes."]}}